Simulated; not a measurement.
{"step": "Ru(Me-amd)2(CO)2* → Ru(Me-amd)2(CO)* + CO*", "covered_by": "C2H5*, 7 in the cell, or 4.3 a nm²", "abbreviations": {"Me-amd": "N,N'-dimethylacetamidinate, C4H9N2"}, "face": "RuAl(100)", "about": "Part of a network of reactions for the thermal atomic layer deposition of RuAl on itself. The slab was cut from the crystal at rev-vdW-DF2's lattice (a = 2.993 Å), and is 8.8 Å thick, with its lowest 57% of atoms held and Al outermost. In rev-vdW-DF2 it had the lowest surface energy of 8 endings of 5 low-index faces that aren't polar, each in its smallest cell, at chemical potentials midway between those of the film's equilibria with its two neighbouring solids. In rev-vdW-DF2's tests of this slab with Cl, CO and an adatom, a finer k-mesh than the energies' moved an energy of adsorption by up to 0.02 eV (0.9%), a wider cell (where the site was the same) by 0.02 eV (0.9%), and more held layers by 0.02 eV (1.2%), where the percentages are of those energies' mean size.", "method": "Plane-wave PAW DFT in our DFT code. rev-vdW-DF2 made the structures and vibrations, from starts that learned potentials proposed, and r²SCAN+rVV10, optB88-vdW and RPBE are single points on those structures. optB88-vdW is close kin to rev-vdW-DF2, so their agreement shows little. RPBE has no dispersion, so it binds large fragments too weakly, to the slab and to each other. A star marks what is adsorbed. Energies are electronic, with no zero-point energy unless they say so. PET-MAD ran with D3 dispersion. The slab is Al72Ru54, with its lowest 72 atoms held, in a cell of 1.61 nm² by 30 Å, with a dipole correction. Its k-mesh is 2×2 shifted for structures and 3×3 for energies, which are extrapolated from a Gaussian smearing of 0.2 eV. Each energy had a search for lower electronic states. rev-vdW-DF2's also tested for a magnet, and the other methods have spin only where it found one. In a bond or a structure the slab's atoms are marked (s) and the layer's (l), and z is from the slab's highest atom under the layer alone. Atoms count as bonded within 1.22 times the sum of their covalent radii plus 0.1 Å, and hollows of different stacking aren't told apart. Wavenumbers are with the slab held still, so by the reduced mass the stretch of a bond to one of its atoms is too low, by up to about half where that atom is much the lighter. The layer is held still too, so the stretch of a heavy atom's bond to one of its light atoms can be several times too low. The layer's copies are spectators, and whatever the equation names is added to them. Every structure has that same count, which stay whole on the slab but are arranged anew, and its energy is taken against the layer alone, as its own search arranged it, which needn't be the lowest way. What is added can squeeze the spectators into the rest of a small cell, which can cost more than on a wide face at this coverage. Only a metal atom that is added, bare or in a complex, may bond to spectators, and not if one of its ligands is their like. Any other bond to one counts as another species, and so as another step. Whether such a layer would form, or last at a process's temperature, isn't tested here. Each reactant and product is at its lowest found, in a cell of its own with the whole layer. But Ru(Me-amd)2(CO)2* was sought by landing the free molecule, so a lower form may lie behind a barrier. A path may pass through such a form, and the values still count from the given one.", "the_layer_alone_in_rev-vdW-DF2": {"copies_by_their_bonds": {"C to 1 Al": 7}}, "search": "The learned potential PET-MAD began 18 scans and 40 guesses with the bonds half made, tried tops in 176 further arrangements of the spectators, and refined the lowest. DFT tried 3 of its lowest paths, and a lower one may exist. Moves between sites, of the spectators too, are taken to be faster than the step.", "known_errors": ["Against 15 barriers of small molecules on Ru, Rh, Ir and NiAl, derived from measurements (three are those of functionals that match molecular beams, one of them RPBE), the mean absolute error was 0.41 eV (46% of the mean size) in rev-vdW-DF2, 0.50 (55%) in r²SCAN+rVV10, 0.35 (39%) in optB88-vdW and 0.16 (18%) in RPBE. On average rev-vdW-DF2 put the 7 from the gas 0.56 eV (77%) too low, the 5 splittings on the surface 0.29 eV (31%) too low and the 3 recombinations 0.28 eV (22%) too high. In rev-vdW-DF2, 29 differences between them of over 0.2 eV (0.87 on average) were 58% off, and 86% had the right sign. So rev-vdW-DF2 missed our pass mark (0.2 eV and 25%, with differences under 50% off and 85% right in sign). RPBE met it. Trends between faces are barely tested. No measured case had a halogen, a precursor or a large ligand, or was on Mo or a silicide.", "In all 26 whole reactions that were checked against tabulated enthalpies (of metal halides, carbonyls and RuO₄), all four methods put the way from the gaseous precursor to the film too far uphill, by a mean 1.6 to 1.9 eV a molecule (47% to 57% of the mean size). Their spread doesn't show this error, and how it's shared among the steps is unknown.", "That check is of clean faces. Among spectators only two values were checked, water's binding among O on Ru and CO's barrier to burning among O on Rh (with 0.44 of a layer, against the measured 0.5), and the mean absolute error was 0.18 eV (20% of the mean size) in rev-vdW-DF2, 0.33 (37%) in r²SCAN+rVV10, 0.18 (21%) in optB88-vdW and 0.27 (30%) in RPBE. These are too few for a pass.", "A lower arrangement may exist. A fragment that is no step's reactant has seldom had such a start.", "Of 161 random states and tops on covered faces, a search twice as long from another seed found one lower by over 0.1 eV for 29 (18%), by 1.12 eV at most, and only a higher one for 25. It found one for 1 of the 2 that had none.", "In 14 random cases with no spin in the narrower cells, VASP's r²SCAN+rVV10 gave the saddles' heights over their two ends within 0.008 eV of this program's on average (1.0% of their mean size), and 0.04 eV at worst."], "outcome": "The top is a saddle that was converged on DFT's forces, with a negative curvature along its mode. DFT relaxations from its two sides gave the structures before and after it. Those could stop at 0.05 eV/Å, so either may be a shelf and no true minimum.", "top_above_the_reactants_eV": {"covered": {"rev-vdW-DF2": 1.86, "r²SCAN+rVV10": 1.68, "optB88-vdW": 2.07, "RPBE": 4.66, "range": "2.98 eV, 116% of their mean size (0.39 eV without RPBE)"}, "clean": {"rev-vdW-DF2": 0.93, "r²SCAN+rVV10": 0.84, "optB88-vdW": 0.99, "RPBE": 1.03}}, "top_above_the_free_molecule_eV": {"covered": {"rev-vdW-DF2": 0.92, "r²SCAN+rVV10": 0.54, "optB88-vdW": 0.79, "RPBE": 5.47, "range": "4.93 eV, 255% of their mean size (0.38 eV without RPBE)", "signs": "agree"}, "clean": {"rev-vdW-DF2": -1.26, "r²SCAN+rVV10": -1.4, "optB88-vdW": -1.44, "RPBE": 0.96}}, "rise_of_the_top_from_the_clean_face_eV": {"rev-vdW-DF2": 2.18, "r²SCAN+rVV10": 1.94, "optB88-vdW": 2.23, "RPBE": 4.51, "range": "2.57 eV, 95% of their mean size (0.29 eV without RPBE)", "signs": "agree"}, "rates": {"about": "By transition-state theory, at kT/h over the highest in free energy of the top and the two sides, with no tunnelling, diffusion or count of equivalent paths. Where two fragments meet, a constant is per site, and is to be multiplied by both coverages. The adsorbate's atoms vibrate harmonically on a rigid slab, with imaginary modes and those under 50 cm⁻¹ raised to that, which understates the entropy of what is loosely bound. They leave out the layer's own vibrations and the entropy of its arrangements. The products apart have no energy here, so no rise to them is counted.", "°C": [200, 300, 400], "forward": {"rev-vdW-DF2_zero_point_change_to_the_top_eV": 0.02, "rev-vdW-DF2_prefactor_over_the_top_at_300_°C_per_s": "1.8e+08", "log10_rate_constant_per_s": {"rev-vdW-DF2": [-11.6, -8.2, -5.8], "r²SCAN+rVV10": [-9.7, -6.7, -4.5], "optB88-vdW": [-13.8, -10.1, -7.4], "RPBE": [-41.4, -32.8, -26.8], "range": [31.7, 26.1, 22.3], "range_without_RPBE": [4.1, 3.4, 2.9]}}, "from_the_gas": {"about": "Of an ideal gas that is trapped at every collision, and then either leaves or takes this step, on 15 sites a nm². It assumes a free way to where the path begins, which may be a ready hole in the layer, so the real chance may be orders of magnitude lower.", "collisions_per_site_and_s_at_10_Pa": [4500.0, 4100.0, 3700.0], "log10_chance_per_collision_if_the_way_in_is_free": {"rev-vdW-DF2": [-22.6, -20.7, -19.4], "r²SCAN+rVV10": [-18.5, -17.3, -16.5], "optB88-vdW": [-21.1, -19.5, -18.4], "RPBE": [-71.0, -60.7, -53.4], "range": [52.5, 43.4, 36.9], "range_without_RPBE": [4.1, 3.4, 2.9]}}}, "in_rev-vdW-DF2": {"apart": {"Ru(Me-amd)2(CO)2*": "O to 1 Al"}, "along_the_path": {"before": {"eV_against_the_top_on_the_structures_mesh": -1.32, "parting_Ru1–C34_Å": 1.93, "bonded": "Ru to 2 Al and 1 Ru; N to 1 Al (×2); C to 1 Al and 1 Ru; O to 1 Al"}, "top": {"eV_against_the_top_on_the_structures_mesh": 0.0, "parting_Ru1–C34_Å": 2.54, "bonded": "Ru to 3 Al; N to 1 Al (×2); C to 1 Al; C to 2 Al and 1 Ru; O to 1 Al"}, "after": {"eV_against_the_top_on_the_structures_mesh": -0.39, "parting_Ru1–C34_Å": 3.35, "bonded": "Ru to 4 Al; N to 1 Al (×2); C to 1 Al; C to 3 Al and 1 Ru"}}, "at_the_top": {"bonds_to_the_slab_Å": {"Ru1–Al(s)": [2.45, 2.77, 2.99], "N21–Al(s)": [2.04], "N27–Al(s)": [2.01], "C32–Al(s)": [2.55], "C34–Ru(s)": [1.91], "C34–Al(s)": [2.22, 2.28], "O35–Al(s)": [2.0]}, "own_bonds_Å": {"C2–N6": 1.45, "N6–C7": 1.3, "C7–C8": 1.52, "Ru1–N12": 2.19, "C7–N12": 1.38, "N12–C13": 1.46, "Ru1–N21": 2.47, "C17–N21": 1.47, "Ru1–C22": 2.42, "N21–C22": 1.34, "C22–C23": 1.5, "Ru1–N27": 2.33, "C22–N27": 1.39, "N27–C28": 1.48, "Ru1–C32": 1.82, "C32–O33": 1.17, "C34–O35": 1.27}, "bader_charge_e": -2.76, "bader_charges_e": {"Ru1": 0.03, "C2": 0.35, "N6": -1.12, "C7": 1.02, "C8": 0.01, "N12": -1.04, "C13": 0.35, "C17": 0.29, "N21": -1.29, "C22": 0.86, "C23": 0.03, "N27": -1.29, "C28": 0.29, "C32": 0.8, "O33": -1.13, "C34": 0.05, "O35": -1.25}, "work_function_eV": {"the_layer_alone": 4.21, "with_it": 3.8}, "wavenumbers_cm-1": "102i 54 64 77 91 96 101 109 120 133 137 143 156 179 184 198 203 219 226 230 240 252 268 290 310 311 315 330 342 371 378 394 395 425 442 459 468 493 518 531 536 556 580 589 591 784 790 938 957 992 1001 1011 1023 1063 1080 1084 1091 1107 1108 1117 1128 1143 1144 1289 1304 1312 1342 1345 1358 1382 1385 1400 1403 1410 1416 1421 1433 1436 1441 1444 1450 1452 1458 1468 1473 1584 1913 2855 2867 2908 2910 2918 2925 2947 2962 2990 2993 3002 3015 3022 3044 3055 3068 3085 3102", "to_the_nearest_spectators_Å": ["H16–H(l) 1.99", "H16–H(l) 2.00", "H18–H(l) 2.05"], "structure_Å": "Ru1 0.00 0.00 1.67; C2 0.81 -2.06 5.79; H3 0.07 -1.95 6.60; H4 1.81 -1.88 6.22; H5 0.78 -3.11 5.47; N6 0.54 -1.21 4.64; C7 0.49 0.08 4.76; C8 0.77 0.80 6.06; H9 0.76 0.11 6.91; H10 0.04 1.60 6.25; H11 1.76 1.29 6.03; N12 0.17 0.85 3.67; C13 0.57 2.25 3.72; H14 1.65 2.39 3.93; H15 0.00 2.83 4.48; H16 0.37 2.69 2.75; C17 -1.08 -3.06 2.81; H18 -1.89 -3.41 3.46; H19 -0.23 -2.73 3.43; H20 -0.79 -3.87 2.15; N21 -1.51 -1.92 1.99; C22 -2.05 -0.86 2.61; C23 -2.45 -0.86 4.06; H24 -1.89 -0.08 4.59; H25 -2.25 -1.81 4.55; H26 -3.51 -0.63 4.14; N27 -2.31 0.26 1.84; C28 -2.83 1.42 2.58; H29 -2.19 1.68 3.43; H30 -3.86 1.24 2.94; H31 -2.86 2.28 1.90; C32 1.72 -0.27 2.22; O33 2.71 -0.54 2.77; C34 1.09 -1.99 0.52; O35 1.30 -2.91 1.39; Al(s) -0.61 2.27 -0.18; Al(s) 1.51 0.45 -0.22; Al(s) -1.07 -1.94 -0.01; Al(s) -2.81 0.24 -0.10; Ru(s) 1.34 -1.87 -1.36; Al(s) 1.44 -4.12 -0.19; H(l) -0.96 4.03 2.11; H(l) 1.03 4.58 2.60; H(l) -3.56 -4.60 3.38"}}, "notes": ["Ru(Me-amd)2(CO)2* is bound differently on the clean face (Ru to 1 Al; N to 1 Al; O to 1 Al (×2); C to 1 Al), so the two faces' values are of unlike states.", "The two faces' tops are bound in unlike ways, so their difference includes a change of path.", "In RPBE the reactant lies above the free molecule at this structure, so barriers and rates from that state mean little there."], "run_times": ["a search for a fragment's layers with the learned potential PET-MAD (252 atoms): 12,454 s on 16 vCPUs (Intel Xeon).", "anneals by molecular dynamics, and relaxations with a learned potential, and not DFT (175 atoms): 81 s on one shared H100.", "relaxations with a learned potential, and not DFT (175 atoms): 2 s on one shared H100.", "rev-vdW-DF2 relaxation of a slab in our DFT code, 4 runs (175 atoms): 168 to 831 s each on 16 vCPUs (AMD EPYC, Intel Xeon).", "rev-vdW-DF2 single point on a slab in our DFT code, with a search for lower electronic states, 3 runs (175 atoms): 78 to 1,079 s each on 16 vCPUs (AMD EPYC, Intel Xeon).", "a search for a fragment's poses with the learned potential PET-MAD (161 atoms): 1,604 s on 16 vCPUs (AMD EPYC).", "a search for a step's saddles with the learned potential PET-MAD (161 atoms): 4,193 s on 16 vCPUs (AMD EPYC).", "a search for a fragment's poses among spectators with the learned potential PET-MAD (210 atoms): 2,932 s on 16 vCPUs (Intel Xeon).", "a search with the learned potential PET-MAD, with no result as it ran out of memory: 2,229 s on 16 vCPUs (AMD EPYC).", "a search for a step's saddles with the learned potential PET-MAD (210 atoms): 6,070 s on 32 vCPUs (Intel Xeon).", "rev-vdW-DF2 search for a saddle and its ends in our DFT code, with the learned potential PET-MAD choosing the steps (210 atoms): 5,193 s on 16 vCPUs (AMD EPYC).", "r²SCAN+rVV10 single point on a slab in our DFT code, with a search for lower electronic states (175 atoms): 404 s on 16 vCPUs (Intel Xeon).", "optB88-vdW single point on a slab in our DFT code, with a search for lower electronic states (175 atoms): 159 s on 16 vCPUs (AMD EPYC).", "RPBE single point on a slab in our DFT code, with a search for lower electronic states (175 atoms): 93 s on 16 vCPUs (AMD EPYC).", "rev-vdW-DF2 single point on a slab in our DFT code, with a search for lower electronic states (210 atoms): 181 s on 32 vCPUs (AMD EPYC).", "r²SCAN+rVV10 single point on a slab in our DFT code, with a search for lower electronic states (210 atoms): 171 s on 32 vCPUs (AMD EPYC).", "optB88-vdW single point on a slab in our DFT code, with a search for lower electronic states (210 atoms): 75 s on 32 vCPUs (AMD EPYC).", "RPBE single point on a slab in our DFT code, with a search for lower electronic states (210 atoms): 153 s on 32 vCPUs (Intel Xeon).", "rev-vdW-DF2 force constants of an adsorbate by finite differences in our DFT code, 6 runs (210 atoms): 1,086 to 2,875 s each on 16 vCPUs (AMD EPYC, Intel Xeon)."]}